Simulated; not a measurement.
{"formula": "Gd3NbO7", "space_group": "Cmcm", "property": "electric field gradients and quadrupole couplings", "method": {"name": "r²SCAN", "program": "dft", "known_error": "In our tests on 74 crystals, none a known magnet or with a U, 83 quadrupole couplings lay typically 10% from the measured ones, but small ones can be far off, and in four salts with nearly degenerate d orbitals Fe's Mössbauer splittings were mostly 1.6 to 3 times too large."}, "notes": ["The gradients are for atoms at rest. Vzz is the tensor's principal value of largest size. A coupling is the size of eQVzz/h, for the isotope's tabulated quadrupole moment Q (Stone, IAEA, INDC(NDS)-0833, 2021). A site's number counts its element's sites in the structure's order.", "Spin–orbit coupling is left out, which can move the gradients at and beside Gd. In our tests it moved some heavy elements' by next to nothing, and Bi's in Bi₂Se₃ by over half.", "The gradient at Gd1 and Gd2 is less sure than the known error says: in our tests on three metals, Gd's was 0.4 to 1.6 times the measured one.", "The gradients are those of the magnetic state, whose order, uneven filling of the orbitals or slight distortion can give a site a gradient or an asymmetry that the structure's symmetry forbids. Where it makes a site's atoms differ, the largest is given. An NQR line leaves out the hyperfine field of that order, which would split it.", "The remaining notes are on the crystal's structure and ground state.", "A crystal with this formula and space group has been made, but this one began from another, predicted structure, and needn't have the same arrangement of atoms.", "The gap in r²SCAN is typically 20 to 30% too narrow, by our tests.", "r²SCAN can choose the wrong magnetic order, or give one to a crystal that really has none."], "caution": "Some of these results are doubtful; see the notes after them.", "structure": {"cell": {"a": 10.696, "b": 7.357, "c": 7.545}, "sites": [["Gd", "4a", 0, 0, 0], ["Gd", "8g", 0.2278, 0.292, 0.25], ["Nb", "4b", 0, 0.5, 0], ["O", "4c", 0, 0.4233, 0.25], ["O", "8g", 0.1317, 0.0226, 0.25], ["O", "16h", 0.1281, 0.3093, 0.5361]], "relaxed_in": "r²SCAN", "starting_structure": "a calculated one from the Alexandria database"}, "values": {"sites": {"Gd1": {"Vzz_1e21_V_per_m2": 25.0, "asymmetry": 0.92, "isotope": "155Gd", "quadrupole_coupling_size_MHz": 769, "highest_NQR_line_MHz": 435}, "Gd2": {"Vzz_1e21_V_per_m2": 23.2, "asymmetry": 0.86, "isotope": "155Gd", "quadrupole_coupling_size_MHz": 711, "highest_NQR_line_MHz": 397}, "Nb": {"Vzz_1e21_V_per_m2": -5.39, "asymmetry": 0.78, "Vzz_axis": "at 62° to its shortest bond (to O)", "isotope": "93Nb", "quadrupole_coupling_size_MHz": 41.7, "highest_NQR_line_MHz": 6.6}, "O1": {"Vzz_1e21_V_per_m2": 2.1, "asymmetry": 0.77, "isotope": "17O", "quadrupole_coupling_size_MHz": 1.3, "highest_NQR_line_MHz": 0.356}, "O2": {"Vzz_1e21_V_per_m2": -1.49, "asymmetry": 0.68, "isotope": "17O", "quadrupole_coupling_size_MHz": 0.922, "highest_NQR_line_MHz": 0.257}, "O3": {"Vzz_1e21_V_per_m2": -1.55, "asymmetry": 0.68, "isotope": "17O", "quadrupole_coupling_size_MHz": 0.962, "highest_NQR_line_MHz": 0.268}}}, "ground_state": {"method": "r²SCAN", "program": "dft", "energy_above_hull_meV_per_atom": 16, "magnetic_order": "ferrimagnetic", "kind_of_order_is_decided_in_this_method": false}, "notes_on_the_results": {"notes": ["By Löwdin's projections, Nb's d orbitals hold 3.05 electrons, and dxy + dx²−y² − (dxz + dyz)/2 − dz² is −0.01, with z along the axis of Vzz. These counts move charge from anions to cations, so they compare only between sites with like neighbours, and to about 0.03 electron. A positive imbalance makes Vzz more positive, but uneven p orbitals, which aren't counted, often outweigh it.", "Where the asymmetry is near 1, Vzz's sign and axis say little.", "The remaining notes are on the crystal's structure and ground state.", "The crystal lies 16 meV per atom above another structure of this formula, one from the Materials Project in space group C222_1.", "The magnetic order is undecided, since the lowest states are too close to rank with confidence.", "The gap depends on the order: in r²SCAN and on the same k-points, another state, with opposed spins and no net moment, has a gap that is 0.24 eV wider."]}, "run_times": {"this_property": ["r²SCAN single point with electric field gradients (22 atoms, 128 k-points, spin-polarised): 43 s on 16 vCPUs (AMD EPYC).", "r²SCAN single point (22 atoms, 128 k-points, spin-polarised): 49 s on 16 vCPUs (AMD EPYC).", "Together these used 25 vCPU-minutes."]}}